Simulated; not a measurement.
{"formula": "Mg3Al2N4", "space_group": "C2/c", "property": "elastic stiffness", "method": {"name": "r²SCAN, from the stresses under strains of about 1% with the atoms relaxed, at 0 K", "program": "dft", "known_error": "In our tests of r²SCAN on semiconductors and insulators without moments, the bulk modulus was typically 6% from the measured one (167 crystals), and the shear modulus 4%, mostly too high (57)."}, "notes": ["The constants are the independent ones, in Voigt's notation, with x along a and y in the plane of a and b.", "The first three moduli are a polycrystal's, as Hill's means of Reuss's and Voigt's bounds, and they give the sound speeds and the Debye temperature. The hydrostatic bulk modulus is a single crystal's, in the limit of zero pressure. The minimum conductivity is Cahill's estimate of what vibrations alone would carry in the same solid fully disordered, at high temperature, and isn't the crystal's.", "An elastically stable crystal can still have unstable vibrations.", "The remaining notes are on the crystal's structure and ground state.", "The gap in r²SCAN is typically 20 to 30% too narrow, by our tests."], "structure": {"cell": {"a": 9.879, "b": 7.23, "c": 5.436, "beta": 90.19}, "sites": [["Mg", "4e", 0, 0.0986, 0.25], ["Mg", "8f", 0.1121, 0.3748, 0.0308], ["Al", "8f", 0.19, 0.1241, 0.6067], ["N", "8f", 0.1195, 0.3364, 0.4348], ["N", "8f", 0.1419, 0.0909, 0.9338]], "relaxed_in": "r²SCAN", "starting_structure": "a calculated one from the Alexandria database"}, "values": {"bulk_modulus_GPa": 140, "shear_modulus_GPa": 89.4, "young_modulus_GPa": 221, "poisson_ratio": 0.24, "elastically_stable": true, "elastic_constants_GPa": {"C11": 181, "C12": 123, "C13": 69.9, "C22": 287, "C23": 129, "C33": 215, "C44": 127, "C55": 121, "C66": 137, "C15": 10.9, "C25": -35.1, "C35": 6.9, "C46": -47.1}, "density_g_per_cm3": 3.13, "hydrostatic_bulk_modulus_GPa": 132, "bulk_modulus_bounds_GPa": [132, 147], "shear_modulus_bounds_GPa": [77.7, 101], "universal_anisotropy_index": 1.6, "bulk_over_shear_modulus": 1.56, "young_moduli_along_x_y_z_GPa": [122, 151, 152], "linear_compressibilities_along_x_y_z_per_TPa": [4.2, 0.18, 3.2], "longitudinal_sound_speed_km_per_s": 9.1, "transverse_sound_speed_km_per_s": 5.35, "mean_sound_speed_km_per_s": 5.93, "debye_temperature_K": 799, "minimum_lattice_thermal_conductivity_W_per_m_K": 2.3}, "measured": ["Measured on Mg3Al2N4 (hexagonal): density 3.05 g/cm³."], "ground_state": {"method": "r²SCAN", "program": "dft", "energy_above_hull_meV_per_atom": 97, "magnetic_order": "none"}, "run_times": {"this_property": ["r²SCAN relaxation in a fixed cell for the elastic constants, 9 runs (18 atoms, 90 k-points): from 6 s (4 steps) to 15 s (5 steps) on 16 vCPUs (AMD EPYC), summing to 96 s."]}}